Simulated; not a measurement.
{"formula": "La4BiTe3", "space_group": "Cmmm", "property": "relaxed structure and formation energy", "method": {"name": "r²SCAN+rVV10", "program": "dft"}, "notes": ["A learned potential took the relaxation's first steps, and DFT finished it. No distortion of lower symmetry was looked for, except any that an order of spins or orbitals brings, so the crystal may be unstable against one.", "The values with spin–orbit coupling rest on a further run, with no atom moved. All the others leave it out.", "The hull is built from a list of measured and predicted phases of these elements, in the same method. Most of those were relaxed by a learned potential and then loosely by DFT, which in a few left the potential's cell as it was.", "Without spin–orbit coupling, which lowers free atoms of Tl, Pb, Bi and Po, the cohesive energy is too high.", "The states at the Fermi level are averaged over about 0.1 eV.", "A label such as La1 counts that element's sites, in the structure's order.", "The formation energy is relative to double hcp La, rhombohedral Bi and trigonal Te."], "values": {"formation_energy_eV_per_atom": -1.72, "energy_above_hull_meV_per_atom": 1, "cohesive_energy_eV_per_atom": 5.09, "band_gap_eV": 0.0, "states_at_fermi_level_per_eV_per_atom": 0.55, "unenhanced_sommerfeld_coefficient_mJ_per_K2_per_mol_of_atoms": 1.3, "density_g_per_cm3": 6.93, "volume_Å3_per_atom": 34.38, "magnetic_order": "none", "formation_energy_with_spin_orbit_eV_per_atom": -1.711, "band_gap_with_spin_orbit_eV": 0.0, "states_at_fermi_level_with_spin_orbit_per_eV_per_atom": 0.56, "dimensions_of_bonding": 3, "is_polar": false, "nearest_neighbours_Å": {"La–Bi": 3.25, "La–Te": 3.25}, "neighbours": {"La1": "4 Te at 3.25 Å and 2 Bi at 3.25 Å [LaTe₄, with angles of 90 and 180°]", "La2": "5 Te at 3.25 Å and 1 Bi at 3.25 Å", "Bi": "6 La at 3.25 Å [octahedron]", "Te1": "6 La at 3.25 Å", "Te2": "6 La at 3.25 Å"}, "lowest_mixture_of_other_formulas": [{"formula": "LaTe", "space_group": "Fm-3m", "share_of_atoms": 0.5, "formation_energy_eV_per_atom": -1.842, "structure_is_from": "the Materials Project"}, {"formula": "La2BiTe", "space_group": "I4_1/amd", "share_of_atoms": 0.5, "formation_energy_eV_per_atom": -1.598, "structure_is_from": "Alexandria"}], "energy_above_that_mixture_meV_per_atom": 1}, "structure": {"cell": {"a": 9.19, "b": 13.008, "c": 4.602}, "sites": [["La", "4g", 0.25, 0, 0], ["La", "4j", 0, 0.25, 0.5], ["Bi", "2c", 0.5, 0, 0.5], ["Te", "2d", 0, 0, 0.5], ["Te", "4e", 0.25, 0.25, 0]], "relaxed_in": "r²SCAN+rVV10", "before_relaxation": {"source": "a calculated one from the Alexandria database", "space_group": "Cmmm", "cell": {"a": 9.244, "b": 13.04, "c": 4.608}, "sites": [["La", "4g", 0.2484, 0, 0], ["La", "4j", 0, 0.249, 0.5], ["Bi", "2c", 0.5, 0, 0.5], ["Te", "2d", 0, 0, 0.5], ["Te", "4e", 0.25, 0.25, 0]]}}, "notes_on_the_results": {"notes": ["Through its 4 Te, La1 shares edges with 5 La, and corners with 10 La (La–Te–La 90 to 180°). Through its 5 Te, La2 shares edges with 8 La, and corners with 9 La (La–Te–La 90 to 180°). That count leaves out Bi.", "Another structure of this formula, one from Alexandria in space group I4/mmm, is level with the crystal, and has nearly the same volume.", "No lower state came from starting with parallel or opposed spins."], "on_the_method": {"known_error": "On compounds with a large volume per atom in our tests, it missed measured formation enthalpies by 0.06 eV per atom and volumes by 1.7% on average. Its competing phases and elements may have used any of our builds. Put on one zero, their energies agreed within 0.13 meV per atom in nine of ten, but about one magnetic run in fifty ended in another state."}}, "run_times": {"relaxation_and_ground_state": ["The learned potential PET-MAD, first guess at the structure, which DFT may not use (8 atoms): 11 s on 4 vCPUs (AMD EPYC).", "r²SCAN+rVV10 single point, 7 runs (8 atoms): from 14 s (120 k-points, light settings) to 22 s (32 k-points, spin-polarised) on 4 vCPUs (AMD EPYC), summing to 2.1 min.", "r²SCAN+rVV10 single point, 5 runs: from 8 s (16 atoms, 60 k-points, spin-polarised, light settings) to 15 s (16 atoms, 4×4×4 k-mesh, spin-polarised, light settings) on 16 vCPUs (AMD EPYC), summing to 53 s.", "r²SCAN+rVV10 relaxation (8 atoms, 128 k-points, 4 steps): 10 s on 16 vCPUs (AMD EPYC).", "r²SCAN+rVV10 single point with band energies (8 atoms, 180 k-points, bands at 150 k-points): 11 s on 16 vCPUs (AMD EPYC).", "r²SCAN+rVV10 single point with density of states (8 atoms, 105 k-points, 840-point k-mesh for the density of states): 12 s on 16 vCPUs (AMD EPYC).", "r²SCAN+rVV10+SOC single point with density of states (8 atoms, 105 k-points, 840-point k-mesh for the density of states): 30 s on 16 vCPUs (AMD EPYC).", "Together these used 40 vCPU-minutes."]}}